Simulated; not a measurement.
{"formula": "La2Zn", "space_group": "Pnma", "property": "optical response and colour of a metal", "method": {"name": "r²SCAN", "program": "dft", "known_error": "In our tests on 21 metals, its reflectance near 633 nm missed the measured one by 4 percentage points in the median, but by 19 to 28 in copper, TiN and AuAl₂, and in an earlier test by 38 in VN."}, "notes": ["The spectrum is that of independent particles, without local fields or spin–orbit coupling. The free electrons' damping isn't calculated, but taken as 0.1 eV. The transitions between bands are smeared by 0.1 eV, and their lifetimes, which would smooth peaks and dips, are left out.", "A reflectance is a flat surface's at normal incidence, and the colour is that of its mirror reflection in daylight. They and ε are means over polarisations. The film is free-standing and has that mean ε, and the sunlight is AM1.5G. The sphere is far smaller than the wavelength, and a value for a range is a mean over photon energy.", "r²SCAN misplaces the f levels of La, so the transitions from or to them are unreliable.", "The lowest plasmon is taken as the first energy at which ε₁ rises through zero with an ε₂ under 2, or under 5 if that zero is sharp. The strongest peak of energy loss can lie far higher. Over 8 eV ε₁ often grazes zero, so the plasmon can be many eV wide, and another zero could have counted. Its energy hasn't been tested against measurement."], "structure": {"cell": {"a": 6.88, "b": 5.287, "c": 9.724}, "sites": [["La", "4c", 0.0053, 0.25, 0.1875], ["La", "4c", 0.1906, 0.25, 0.5793], ["Zn", "4c", 0.2306, 0.25, 0.8986]], "relaxed_in": "r²SCAN", "starting_structure": "a calculated one from the Alexandria database"}, "values": {"unscreened_plasma_energy_of_free_electrons_eV": 1.78, "least_unscreened_plasma_energy_over_polarisations_eV": 1.73, "polarisation_of_plasmon_and_onset": "none, as they are those of the mean ε", "lowest_plasmon_eV": 11.4, "interband_onset_eV": null, "reflectance_percent": {"450 nm": 66, "550 nm": 69, "633 nm": 66, "650 nm": 66}, "permittivity_at_633_nm": {"ε1": -10, "ε2": 27}, "interband_ε2": {"0.5 eV": 93, "0.75 eV": 75, "1 eV": 51, "1.25 eV": 43, "1.5 eV": 36, "2 eV": 26, "3 eV": 8.3, "5 eV": 5.2}, "plasmonic_quality_−ε1/ε2_at_633_nm": 0.38, "colour_CIELAB": {"L*": 86, "a*": -2, "b*": 2, "C*": 3}, "sunlight_absorbed_by_an_opaque_piece_percent": 33, "daylight_through_a_10_nm_film_percent": 19, "width_of_hyperbolic_range_eV": 0.0, "absorption_of_a_small_sphere_in_water_um2_per_um3": {"400 to 700 nm": 16, "700 to 1350 nm": 3.7}, "mean_interband_ε2_from_800_to_2500_nm": 57}, "ground_state": {"method": "r²SCAN", "program": "dft", "energy_above_hull_meV_per_atom": 0, "magnetic_order": "none"}, "notes_on_the_results": {"notes": ["The free electrons' plasma energy is 1.78 eV (1.9 along a, 1.7 along b and 1.7 along c). With the transitions between bands, the lowest plasmon lies at 11.40 eV, where the mean ε₁ rises through zero and ε₂, with the free electrons' part, is 0.49.", "Up to 8 eV, the mean ε₂ of the transitions between bands has a local peak of 3.1 at 7.2 eV. It is already over 1 at 0.3 eV, the lowest energy that is looked at, so no onset is given. A clear window, in which it stays under 1 just above the plasmon, is looked for only where the plasmon lies under 5 eV.", "At 633 nm, depending on the polarisation, it reflects 64% along a, 66% along b and 68% along c, a contrast of 4 points.", "The absorption of a small sphere of it in water has no strong, clear peak between 0.5 and 5 eV, but rises to 103 μm² per μm³ by 5 eV. The sphere's plasmon needs ε₁ near −3.5 and a small ε₂.", "From 0.69 eV to 0.88 eV, ε₁ is negative for one polarisation and positive for another, and that is the widest of several such stretches. But to count as hyperbolic it has to be larger in size than ε₂ in both, and no such range is 0.05 eV wide. Within that stretch it comes nearest at 0.78 eV, where ε is −8.4 + 72i along a, 8.6 + 69i along b and 8.9 + 79i along c."]}, "run_times": {"this_property": ["r²SCAN single point with independent-particle optics (12 atoms, 180 k-points, 90-point k-mesh for the optics, 262 bands, k·p interpolation between the k-points): 5.6 min on 4 vCPUs (Intel Xeon)."]}}